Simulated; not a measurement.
{"formula": "RbAuI3", "space_group": "C2/m", "property": "the band gap in LAK, TASK, mTASK or HLE17, semilocal stand-ins for a hybrid", "method": {"name": "a meta-GGA made for gaps, starting from the crystal as relaxed in r²SCAN+rVV10", "program": "VASP 6.6.1", "settings": {"functional": "mTASK"}, "run_in": "mTASK", "in_general": "Each meta-GGA is self-consistent on the ground state's structure and magnetic order, without spin–orbit coupling. Against measured gaps, our mean signed errors for s–p semiconductors and for insulators over 4.5 eV were: TASK +0.1 and −0.5 eV, mTASK +0.4 and +0.5, LAK −0.2 and −2.4, HLE17 −0.3 and −1.7, and r²SCAN −0.6 and −2.5. All were low for oxides with empty d shells, and TASK averaged −0.7 in oxides and fluorides. VASP gives the levels, and our own scripts find the band edges. Any check in GPAW calls Libxc through a wrapper of our own for LAK and HLE17, and makes some of its PAW files afresh."}, "values": {"band_gap_in_mTASK_in_eV": 0.73, "excess_of_the_least_direct_gap_over_the_band_gap_in_mTASK_in_eV": 0.08}, "structure": {"cell": {"a": 13.411, "b": 7.923, "c": 8.559, "beta": 119.11}, "sites": [["Rb", "4i", 0.2265, 0, 0.7223], ["Au", "2a", 0, 0, 0], ["Au", "2d", 0, 0.5, 0.5], ["I", "4i", 0.2221, 0, 0.1485], ["I", "8j", 0.0355, 0.2625, 0.3094]], "relaxed_in": "r²SCAN+rVV10", "starting_structure": "a measured one from the Crystallography Open Database"}, "notes_on_the_results": {"notes": ["Band gap in mTASK, by VASP, on the structure that r²SCAN+rVV10 gave: 0.73 eV, indirect, from a point near k = (0.57, 0, −0.46) to a point near k = (0, 0.5, 0). The least direct gap is 0.80 eV, at a point near k = (0, 0.5, 0). Here k is in the reciprocal axes of the conventional cell.", "Band gap in r²SCAN+rVV10 itself, by our DFT code in the ground state: 0.58 eV, indirect, from a point near k = (0.67, 0, −0.44) to a point near k = (0, 0.5, 0)."]}, "run_times": {"this_calculation": ["VASP, mTASK ground state and band-edge search (10 atoms, 48 k-points): 11 min on 16 vCPUs (Intel Xeon)."]}}